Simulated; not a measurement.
{"formula": "Mn2Ni5Si", "space_group": "Pbam", "property": "relaxed structure and formation energy", "method": {"name": "r²SCAN", "program": "dft", "known_error": "On magnetic metals in our tests, it missed measured formation enthalpies by 0.08 eV per atom and volumes by 2% on average. Its competing phases and elements may have used any of our builds. Put on one zero, their energies agreed within 0.13 meV per atom in nine of ten, but about one magnetic run in fifty ended in another state."}, "notes": ["A learned potential took the relaxation's first steps, and DFT finished it. No distortion of lower symmetry was looked for, except any that an order of spins or orbitals brings, so the crystal may be unstable against one.", "The hull is built from a list of measured and predicted phases of these elements, in the same method. Most of those were relaxed by a learned potential and then loosely by DFT, which in a few left the potential's cell as it was.", "In our tests the cohesive energies of 22 transition metals missed by 0.4 eV per atom on average, and a compound carries its elements' errors in proportion.", "The states at the Fermi level are averaged over about 0.1 eV.", "A label such as Ni1 counts that element's sites, in the structure's order.", "The formation energy is relative to antiferromagnetic δ-Mn (lower in r²SCAN than its usual form), ferromagnetic fcc Ni and diamond Si.", "Our list of phases has no other structure of this formula, so none was compared.", "r²SCAN can give a metal moments that are too large, or that the real one lacks, and can choose the wrong order."], "structure": {"cell": {"a": 4.965, "b": 9.817, "c": 3.709}, "sites": [["Mn", "4g", 0.196, 0.1365, 0], ["Ni", "2b", 0, 0, 0.5], ["Ni", "4g", 0.1985, 0.3894, 0], ["Ni", "4h", 0.056, 0.745, 0.5], ["Si", "2d", 0, 0.5, 0.5]], "relaxed_in": "r²SCAN", "before_relaxation": {"source": "a calculated one from the Alexandria database", "space_group": "Pbam", "cell": {"a": 5.011, "b": 9.909, "c": 3.714}, "sites": [["Mn", "4g", 0.2, 0.1358, 0], ["Ni", "2b", 0, 0, 0.5], ["Ni", "4g", 0.2017, 0.3885, 0], ["Ni", "4h", 0.0512, 0.745, 0.5], ["Si", "2d", 0, 0.5, 0.5]]}}, "values": {"formation_energy_eV_per_atom": -0.35, "energy_above_hull_meV_per_atom": 24, "cohesive_energy_eV_per_atom": 4.65, "band_gap_eV": 0.0, "states_at_fermi_level_per_eV_per_atom": 0.33, "unenhanced_sommerfeld_coefficient_mJ_per_K2_per_mol_of_atoms": 0.78, "density_g_per_cm3": 7.93, "volume_Å3_per_atom": 11.3, "magnetic_order": "ferromagnetic", "kind_of_order_is_decided_in_this_method": true, "net_moment_μB_per_formula_unit": 10.05, "dimensions_of_bonding": 3, "is_polar": false, "nearest_neighbours_Å": {"Ni–Si": 2.36, "Mn–Ni": 2.47}, "neighbours": {"Mn": "10 Ni at 2.47 to 2.52 Å and 2 Si at 2.74 Å [cuboctahedron]", "Ni1": "2 Si at 2.48 Å, 4 Mn at 2.49 Å and 6 Ni (2 at 2.52 and 4 at 2.62 Å) [cuboctahedron]", "Ni2": "2 Si at 2.36 Å, 4 Mn (3 at 2.48 and 1 at 2.51 Å) and 6 Ni (2 at 2.60, 2 at 2.62 and 2 at 2.63 Å)", "Ni3": "1 Si at 2.42 Å, 4 Mn (2 at 2.47 and 2 at 2.52 Å) and 7 Ni at 2.48 to 2.63 Å [cuboctahedron]", "Si": "8 Ni (4 at 2.36, 2 at 2.42 and 2 at 2.48 Å) and 4 Mn at 2.74 Å [cuboctahedron]"}, "shortest_distances_of_other_pairs_Å": {"Mn–Mn": 3.31, "Si–Si": 3.71}, "lowest_mixture_of_other_formulas": [{"formula": "Mn6Ni16Si7", "space_group": "Fm-3m", "share_of_atoms": 0.518, "formation_energy_eV_per_atom": -0.518, "structure_is_from": "the Materials Project"}, {"formula": "MnNi3", "space_group": "Pm-3m", "share_of_atoms": 0.393, "formation_energy_eV_per_atom": -0.203, "structure_is_from": "the Materials Project"}, {"formula": "MnNi", "space_group": "Pm-3m", "share_of_atoms": 0.089, "formation_energy_eV_per_atom": -0.292, "structure_is_from": "the Materials Project"}], "energy_above_that_mixture_meV_per_atom": 24}, "notes_on_the_results": {"notes": ["The relaxed crystal is itself among the listed phases, one from Alexandria."]}, "run_times": {"relaxation_and_ground_state": ["The learned potential PET-OMat, first guess at the structure, which DFT may not use (16 atoms): 7 s on 4 vCPUs (Intel Xeon).", "r²SCAN single point, 11 runs (spin-polarised): from 15 s (16 atoms, 60 k-points) to 2.8 min (32 atoms, 96 k-points, light settings) on 4 vCPUs, summing to 12 min.", "r²SCAN single point, 5 runs (spin-polarised, light settings): from 23 s (16 atoms, 180 k-points) to 62 s (64 atoms, 48 k-points) on 16 vCPUs, summing to 2.7 min.", "r²SCAN single point, 3 runs (32 atoms, 96 k-points, spin-polarised, light settings): 4 s each on one H100 GPU, summing to 12 s.", "r²SCAN relaxation, 2 runs (16 atoms, 216 k-points, spin-polarised, 5 steps): 1.8 to 1.9 min each on 4 vCPUs (Intel Xeon).", "r²SCAN relaxation (32 atoms, 108 k-points, spin-polarised, 5 steps): 50 s on 16 vCPUs (Intel Xeon).", "r²SCAN single point with band energies (16 atoms, 504 k-points, bands at 240 k-points, spin-polarised): 4 s on one H100 GPU.", "Together these used 2.0 vCPU-hours and 16 s of an H100."]}}